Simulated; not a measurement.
{"formula": "AcAmB12", "space_group": "P4/mmm", "property": "orbital make-up of the electronic states", "method": {"name": "r²SCAN, with Löwdin's projections of the states", "program": "our DFT code", "known_error": "In our tests on 61 crystals, our DFT code and VASP agreed within 0.05 eV on a centre and 1 point on a share nine times in ten, but another choice of orbitals often changes a share by 10 to 60% of itself, and typically moves a centre by 0.1 eV, or by 0.3 for an early metal's d and 0.7 for a metal's p."}, "notes": ["Our DFT code projects the states on free atoms' orbitals, made orthogonal by Löwdin's method, and our own script averages over energy, so counts and shares are approximate.", "A shell's centre is the mean energy of the middle 80% of its filled states, over all its element's atoms, and its marks are the means around their 10% and 90% points. Its count includes its share of the bonds, so a formally empty shell has one too.", "Energies are from the Fermi level, and states are counted down to −12 eV, or −17 for Ac 6d, Am 6d and B 2p. A shell may have gaps between its marks, so its centre is a mean and needn't be a level. Weight in a distant band can pull a mark far out, and the centre too.", "In reality the 5f states of Am are much changed by spin–orbit coupling and by correlation, which are left out, so their figures are only a rough guide.", "Densities of states are of both spins, and are converged to about 5%, except beside narrow peaks and in dips. Those at the Fermi level are averaged over about 0.1 eV, so beside a steep edge they take in its tail.", "The rest of the states lies in shells that aren't named, such as most elements' outer s, or in no orbital, as between the atoms. Most metals' empty p shells aren't projected on, so their neighbours' counts and shares take in part of that weight.", "The d shells of Ac and Am are wide enough to take in part of the neighbours' states, so their weight in the filled states and at the Fermi level can be too high.", "The f shell of Ac is empty in the free atom, so its count is mixed in from other states, and its weight in the filled states and at the Fermi level depends much on the projection.", "The remaining notes are on the crystal's structure and ground state.", "Nearly all the compounds of Am from which the hull is built are copies of like elements' compounds, so a missing competing phase is likelier than usual.", "A partly filled 5f shell has several states in r²SCAN, and a calculation can end in one that is up to 0.1 eV per atom above the lowest, with another gap and another ranking of the magnetic orders. In our tests, r²SCAN's volumes for metals with moments on americium ran from 4 to 15% too large. In our tests against measurement, r²SCAN bound trivalent americium too weakly, by about 0.8 eV for each Am atom, and tetravalent by 0.4. So it can make americium divalent where it really isn't.", "The ground state's moments on americium are the spins alone, without the orbital moments that spin–orbit coupling brings. In trivalent americium, the usual kind, the orbital moment cancels the spin, so americium may really have no moment.", "DFT can miss strong correlation in the 5f bands of americium, so the real states at the Fermi level may be quite different.", "r²SCAN can give a metal moments that are too large, or that the real one lacks, and can choose the wrong order."], "values": {"filled_shells": {"Ac 6d": {"electrons_per_atom": 1.6, "centre_eV": -5.52, "lower_mark_eV": -11.6, "upper_mark_eV": -1.0}, "Ac 5f": {"electrons_per_atom": 0.5, "centre_eV": -4.56, "lower_mark_eV": -9.5, "upper_mark_eV": -1.0}, "Am 6d": {"electrons_per_atom": 1.4, "centre_eV": -5.54, "lower_mark_eV": -11.9, "upper_mark_eV": -0.9}, "Am 5f": {"electrons_per_atom": 6.8, "centre_eV": -0.69, "lower_mark_eV": -1.3, "upper_mark_eV": -0.5}, "B 2p": {"electrons_per_atom": 2.4, "centre_eV": -5.63, "lower_mark_eV": -12.2, "upper_mark_eV": -2.6}}, "states_at_the_fermi_level_per_eV_per_atom": 0.09, "mean_states_per_eV_per_atom_in_ranges_from_the_fermi_level": {"−1.5 to 0 eV": 0.37, "−0.3 to 0 eV": 0.1, "0 to 0.3 eV": 0.083, "0 to 1.5 eV": 0.12}, "shares_at_the_fermi_level_percent": {"B 2p": 38, "Am 5f": 26, "Ac 6d": 15, "Am 6d": 14, "Ac 5f": 5, "the rest": 2}, "states_at_the_fermi_level_per_eV_per_atom_of_its_element": {"Ac 6d": 0.18, "Ac 5f": 0.058, "Am 6d": 0.18, "Am 5f": 0.32, "B 2p": 0.04}}, "structure": {"cell": {"a": 4.174, "c": 8.341}, "sites": [["Ac", "1a", 0, 0, 0], ["Am", "1b", 0, 0, 0.5], ["B", "2h", 0.5, 0.5, 0.1018], ["B", "2h", 0.5, 0.5, 0.4007], ["B", "8t", 0.201, 0.5, 0.2526]], "relaxed_in": "r²SCAN", "starting_structure": "a guess, made by putting other elements into another crystal's structure, with its cell estimated from like compounds, by learned potentials and a fit to DFT's volumes"}, "ground_state": {"method": "r²SCAN", "program": "our DFT code", "energy_above_hull_meV_per_atom": 0, "magnetic_order": "antiferromagnetic"}, "notes_on_the_results": {"notes": ["Within 1.5 eV of the Fermi level the density of states, per eV and atom and averaged over about 0.1 eV, is highest (1.20) at −0.65 eV. It stays above half of that from −0.88 to −0.48 eV. Within 1.5 eV of the Fermi level it is lowest (0.045) at the lower end of that range.", "The remaining notes are on the crystal's structure and ground state.", "Spin–orbit coupling takes the ground state's density of states at the Fermi level from 0.09 to 0.12 per eV per atom."]}, "run_times": {"this_property": ["Our DFT code, r²SCAN single point with density of states (28 atoms, 225 k-points, 1,296-point k-mesh for the density of states, spin-polarised): 88 s on 16 vCPUs (Intel Xeon)."]}}